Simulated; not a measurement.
{"formula": "Sc3Ag2Ga", "space_group": "P4/mmm", "property": "relaxed structure and formation energy", "method": {"name": "r²SCAN", "program": "dft", "known_error": "On alloys and other crystals with few anions or none in our tests, it missed measured formation enthalpies by 0.05 eV per atom and volumes by 1.5% on average. Its competing phases and elements may have used any of our builds. Put on one zero, their energies agreed within 0.13 meV per atom in nine of ten, but about one magnetic run in fifty ended in another state."}, "notes": ["A learned potential took the relaxation's first steps, and DFT finished it. No distortion of lower symmetry was looked for, except any that an order of spins or orbitals brings, so the crystal may be unstable against one.", "The hull is built from a list of measured and predicted phases of these elements, in the same method. Most of those were relaxed by a learned potential and then loosely by DFT, which in a few left the potential's cell as it was.", "In our tests the cohesive energies of 22 transition metals missed by 0.4 eV per atom on average, and a compound carries its elements' errors in proportion.", "The states at the Fermi level are averaged over about 0.1 eV.", "A label such as Sc1 counts that element's sites, in the structure's order.", "The formation energy is relative to hcp Sc (ferromagnetic in r²SCAN, unlike the real metal; the moments lower that metal by about 40 meV per Sc atom), fcc Ag and α-Ga.", "Our list of phases has no other structure of this formula, so none was compared."], "values": {"formation_energy_eV_per_atom": -0.408, "energy_above_hull_meV_per_atom": 21, "cohesive_energy_eV_per_atom": 3.85, "band_gap_eV": 0.0, "states_at_fermi_level_per_eV_per_atom": 0.61, "unenhanced_sommerfeld_coefficient_mJ_per_K2_per_mol_of_atoms": 1.43, "density_g_per_cm3": 5.96, "volume_Å3_per_atom": 19.5, "magnetic_order": "none", "dimensions_of_bonding": 3, "is_polar": false, "nearest_neighbours_Å": {"Sc–Ga": 2.91, "Sc–Ag": 2.93}, "neighbours": {"Sc1": "8 Ag at 2.97 Å and 6 Sc (4 at 3.38 and 2 at 3.47 Å)", "Sc2": "4 Ga at 2.91 Å, 4 Ag at 2.93 Å and 6 Sc (1 at 3.31, 4 at 3.38 and 1 at 3.47 Å)", "Ag": "8 Sc (4 at 2.93 and 4 at 2.97 Å), 1 Ga at 3.35 Å and 4 Ag at 3.38 Å", "Ga": "8 Sc at 2.91 Å and 2 Ag at 3.35 Å"}, "shortest_distances_of_other_pairs_Å": {"Ga–Ga": 3.38}, "lowest_mixture_of_other_formulas": [{"formula": "Sc3Ga2", "space_group": "I4/mcm", "share_of_atoms": 0.417, "formation_energy_eV_per_atom": -0.643, "structure_is_from": "the Materials Project"}, {"formula": "ScAg", "space_group": "Pm-3m", "share_of_atoms": 0.333, "formation_energy_eV_per_atom": -0.266, "structure_is_from": "the Materials Project"}, {"formula": "ScAg2", "space_group": "I4/mmm", "share_of_atoms": 0.25, "formation_energy_eV_per_atom": -0.292, "structure_is_from": "the Materials Project"}], "energy_above_that_mixture_meV_per_atom": 21}, "structure": {"cell": {"a": 3.38, "c": 10.241}, "sites": [["Sc", "1a", 0, 0, 0], ["Sc", "2g", 0, 0, 0.3386], ["Ag", "2h", 0.5, 0.5, 0.1725], ["Ga", "1d", 0.5, 0.5, 0.5]], "relaxed_in": "r²SCAN", "before_relaxation": {"source": "a calculated one from the Alexandria database", "space_group": "P4/mmm", "cell": {"a": 3.394, "c": 10.312}, "sites": [["Sc", "1a", 0, 0, 0], ["Sc", "2g", 0, 0, 0.3388], ["Ag", "2h", 0.5, 0.5, 0.1716], ["Ga", "1d", 0.5, 0.5, 0.5]]}}, "notes_on_the_results": {"notes": ["The relaxed crystal is itself among the listed phases, one from Alexandria.", "No lower state came from starting with parallel or opposed spins."]}, "run_times": {"relaxation_and_ground_state": ["The learned potential PET-MAD, first guess at the structure, which DFT may not use (6 atoms): 13 s on 4 vCPUs (AMD EPYC).", "r²SCAN single point, 12 runs: from 9 s (6 atoms, 288 k-points, light settings) to 24 s (12 atoms, 144 k-points, spin-polarised, light settings) on 4 vCPUs (AMD EPYC), summing to 2.9 min.", "r²SCAN relaxation (6 atoms, 324 k-points, 5 steps): 15 s on 4 vCPUs (AMD EPYC).", "r²SCAN single point with band energies (6 atoms, 384 k-points, bands at 196 k-points): 12 s on 4 vCPUs (AMD EPYC).", "Together these used 14 vCPU-minutes."]}}